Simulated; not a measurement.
{"formula": "GaVF4", "space_group": "C2/c", "property": "band gap and magnetic moments under pressure", "method": {"name": "r²SCAN+U (U = 1 eV on V), from cells of slightly less and more volume with the shape and atoms relaxed, at 0 K", "program": "dft", "known_error": "In our tests of r²SCAN on nine mostly stiff crystals without moments, the gap's dE/d ln V was on average 1.0 eV from the measured one and its dE/dP 7 meV per GPa, though a soft crystal's error per GPa can be many times that, and those tests say nothing of a magnet's slopes."}, "notes": ["The remaining notes are on the crystal's structure and ground state.", "In our tests on five chlorides and bromides, the gap in r²SCAN with a U was up to 1.5 eV too narrow. We have tested no fluoride, whose gap may be several eV too narrow.", "r²SCAN+U can choose the wrong magnetic order, or give one to a crystal that really has none."], "caution": "Some of these results are doubtful; see the notes after them.", "structure": {"cell": {"a": 12.701, "b": 4.925, "c": 5.533, "beta": 106.62}, "sites": [["Ga", "4e", 0, 0.2427, 0.25], ["V", "4c", 0.25, 0.25, 0], ["F", "8f", 0.1053, 0.0995, 0.938], ["F", "8f", 0.206, 0.4458, 0.6677]], "relaxed_in": "r²SCAN+U (U = 1 eV on V)", "starting_structure": "a calculated one from the Alexandria database"}, "values": {"gap_slope_with_pressure_meV_per_GPa": null, "gap_slope_with_log_volume_eV": null, "least_direct_gap_slope_with_log_volume_eV": null, "log_moment_slope_with_log_volume": -0.02, "hydrostatic_bulk_modulus_GPa": 36.2}, "ground_state": {"method": "r²SCAN+U", "program": "dft", "energy_above_hull_meV_per_atom": 111, "band_gap_eV": 1.56, "magnetic_order": "ferromagnetic", "kind_of_order_is_decided_in_this_method": false}, "notes_on_the_results": {"notes": ["With 2% less and more volume (steps of 0.02 in ln V), and the shape and atoms relaxed, in the same magnetic order, the pressure changes by +0.77 and −0.68 GPa, which is a bulk modulus of 36.2 GPa. Each 1% of volume changes a by 0.37%, b by 0.36% and c by 0.27%, and the angles too.", "The r²SCAN+U gap changes by −110 meV when squeezed and by +1 meV when stretched. Those make no single slope. The squeezed side alone gives a dE/d ln V of 5.52 eV and the stretched side 0.04, and neither counts as a result.", "The least direct gap changes by −103 meV when squeezed and by +7 meV when stretched. Those make no single slope. The squeezed side alone gives a dE/d ln V of 5.16 eV and the stretched side 0.33, and neither counts as a result.", "The integral of the spin density's size, which is 0.35 μB per atom, changes by +0.05% when squeezed and by −0.05% when stretched, so d ln m/d ln V is −0.02. The net moment doesn't change.", "The remaining notes are on the crystal's structure and ground state.", "The magnetic order is undecided, since the lowest states are too close to rank with confidence.", "The gap depends on the order: in r²SCAN+U and on the same k-points, another state, with opposed spins and no net moment, has a gap that is 0.07 eV wider."]}, "run_times": {"this_property": ["r²SCAN+U relaxation in a fixed cell, 7 runs (12 atoms, 243 k-points, spin-polarised): from 19 s (1 step) to 45 s (4 steps) on 16 vCPUs (AMD EPYC), summing to 3.9 min.", "r²SCAN+U single point with band energies, 3 runs (12 atoms, 243 k-points, spin-polarised): from 8 s to 17 s (both of those: bands at 66 k-points) on 16 vCPUs (AMD EPYC), summing to 40 s.", "Together these used 73 vCPU-minutes."]}}